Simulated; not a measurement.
{"formula": "Rb2NpSbTe4", "space_group": "P2/m", "property": "band gap", "method": {"name": "HSE06, without phonons or spin–orbit coupling", "program": "dft", "known_error": "We have no test on such magnets, and in our tests on four magnetic dioxides of actinides HSE06 missed the measured gap by 0.3 eV on average."}, "notes": ["Whether the gap is direct is judged in the zone of the magnetic cell, which is twice as large as the crystal's primitive cell and folds its bands.", "Spin–orbit coupling, which is left out, splits a partly filled f shell, and may change this gap markedly.", "The remaining notes are on the crystal's structure and ground state.", "A partly filled 5f shell has several states in r²SCAN, and a calculation can end in one that is up to 0.1 eV per atom above the lowest, with another gap and another ranking of the magnetic orders.", "The ground state's moments on neptunium are the spins alone, without the orbital moments that spin–orbit coupling brings. The real moments on neptunium, and their order, may be quite different, or they may vanish.", "r²SCAN+rVV10 can choose the wrong magnetic order, or give one to a crystal that really has none."], "caution": "Some of these results are doubtful; see the notes after them.", "structure": {"cell": {"a": 7.909, "b": 4.545, "c": 8.836, "beta": 107.16}, "sites": [["Rb", "1a", 0, 0, 0], ["Rb", "1e", 0.5, 0.5, 0], ["Np", "1f", 0, 0.5, 0.5], ["Sb", "1g", 0.5, 0, 0.5], ["Te", "2m", 0.2404, 0, 0.7053], ["Te", "2n", 0.2712, 0.5, 0.2987]], "relaxed_in": "r²SCAN+rVV10", "starting_structure": "a calculated one from the Alexandria database"}, "values": {"band_gap_eV": 1.63, "gap_type": "indirect", "least_direct_gap_eV": 1.7, "band_gap_with_spin_orbit_eV": null}, "ground_state": {"method": "r²SCAN+rVV10", "program": "dft", "energy_above_hull_meV_per_atom": 10, "band_gap_eV": 1.01, "band_gap_with_spin_orbit_eV": 0.7, "magnetic_order": "antiferromagnetic"}, "notes_on_the_results": {"notes": ["HSE06's state is the lower of two that were found with the d or f orbitals filled differently, by 5 meV per atom.", "HSE06 with spin–orbit coupling isn't set up here for magnets. The change that the coupling makes in r²SCAN+rVV10 would leave a gap of 1.32 eV, but what it does to this partly filled shell there needn't hold in HSE06."]}, "run_times": {"this_property": ["HSE06 single point with band energies, 2 runs (16 atoms, 16 k-points, bands at 6 k-points, spin-polarised): 9.7 to 17 min each on 32 vCPUs (AMD EPYC).", "PBEsol+U single point, with its SCF unconverged (16 atoms, 6 k-points, spin-polarised): 2.7 min on 4 vCPUs (Intel Xeon).", "PBEsol+U single point, 2 runs (16 atoms, 6 k-points, spin-polarised): 22 to 98 s each on 4 vCPUs (Intel Xeon).", "PBEsol+U search for the lowest filling of the orbitals (16 atoms, 6 k-points, spin-polarised, light settings): 3.6 min on 4 vCPUs (Intel Xeon).", "Together these used 15 vCPU-hours."]}}